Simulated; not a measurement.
{"property": "migration barrier of a dopant or an impurity", "host": "YF3", "host_structure": "orthorhombic", "guest": "Cu", "defect": "interstitial Cu", "charge": 2, "unpaired_electrons": 1, "choice_of_charge": "A rough first look in r²SCAN tried the charges +2, +1 and 0. This one was taken as the lowest of those over part of the gap. It needn't be the stable one at a given Fermi level.", "definition": "The highest point of the lowest path that was found on which the guest can travel without end in at least one direction, counted from the defect's lowest form (a form is a relaxed local minimum), at a fixed charge and spin. As for diffusion in equilibrium, the path needn't pass through that form, though a guest that starts there has to get out of it first. The guest may take a host atom's site while that atom stays beside it (within 3.3 Å for the lowest form, unless the path has a lower one, and about 4.6 Å on the way, or 0.3 Å more in the larger cell). It leaves out the energy to form the defect, and any trapping at others.", "method": "Plane-wave PAW DFT in our DFT code, on the host's r²SCAN lattice, with the supercell fixed and all atoms free. Forms were relaxed from many starts and joined by climbing-image elastic bands, in r²SCAN at 420 eV, in 64 sites with one mean-value k-point. The search then went on from its low forms and hops in 256 sites with the Γ point. In all it took 80 relaxations and 25 bands in r²SCAN. r²SCAN's barrier is from single points on the deciding structures, at 520 eV with one mean-value k-point. HSE06's adds to each of those the change from r²SCAN to HSE06 in the 64-site cell, where both relaxed the forms and the bands. HSE06 had no search of its own. The number of unpaired electrons was held, and a path on which it changes could be lower. A charged cell has a uniform background, and no correction, which would nearly cancel in a barrier. There is no zero-point, thermal, spin–orbit or added dispersion term.", "known_errors": "Against measured barriers of interstitials, r²SCAN missed 13 in covalent semiconductors, mostly silicon, by 0.11 eV on average (at worst 0.75 too low); 5 of H, Li and He in TiO₂, SnO₂ and In₂O₃ by 0.42 eV on average (at worst 1.15 too low); and 10 loosely measured ones, most in nitrides, by 0.43 eV on average (at worst 1.15 too low). HSE06 did about as well. None was of a halogen or in HfO₂, ZrO₂ or Al₂O₃, and a measured barrier can include trapping or be along a harder direction. The search can miss a lower form or path. A second one, with other random starts and twice the effort, moved 3 of 97 barriers by over 0.1 eV. VASP, on the same structures, came within 0.02 eV of 18 r²SCAN barriers of closed-shell defects in hosts with a gap, on average, and 0.11 at worst.", "migration_barrier_eV": {"r2SCAN": 1.7, "HSE06": 1.71}, "r2SCAN_barrier_is_for_travel": "along [0 1 0]", "directions": {"about": "These are r²SCAN's as relaxed, and those by extent count from form A. Directions and planes are in the conventional cell, and stand for their equivalents, which together may span more dimensions than one path does. All but the lowest had a lighter search, and so are upper bounds.", "r2SCAN_barriers_by_extent_of_travel_eV": {"along [0 1 0]": 1.7, "in all three dimensions": 2.38}}, "path": {"about": "Structures and energies here are r²SCAN's as relaxed, before the final single points, and energies count from form A. A letter stands for all of a form's copies by symmetry, and a hop may be taken either way. Up to five of the lowest forms are listed, with those on the path. Other atoms than those named may lie well off their sites.", "forms": {"A": {"r2SCAN_energy_eV": 0.0, "is": "Cu between the sites. Nearest to the guest are 4 F at 1.85 to 1.91 Å and 2 F at 2.16 Å."}}, "hops": [{"hop": 1, "between": ["A", "A"], "largest_moves": "Cu by 3.4 Å", "r2SCAN_energies_along_it_eV": [0.0, 0.42, 1.01, 1.36, 1.7, 1.25, 0.76, 0.0], "is_the_highest": true, "its_moments_or_occupations_change_on_the_way": true}], "a_sequence_of_hops_that_repeats": [1], "at_the_highest_saddle": "Nearest to the guest are 6 F at 1.80 to 2.09 Å."}, "r2SCAN_as_relaxed_by_sites_in_the_supercell_eV": {"64": 1.81, "256": 1.7, "64, for the larger cell's form and saddle": 1.81}, "structures": {"about": "The cells are the host's r²SCAN ones. The atoms are those within 4.5 Å of the guest, in Å from it, as r²SCAN relaxed them. The saddle needn't lie beside the lowest form.", "space_group": "Pnma (62)", "conventional_cell_ang": [[6.374, 0.0, 0.0], [0.0, 6.862, 0.0], [0.0, 0.0, 4.377]], "supercell_ang": [[12.748, 0.0, -8.754], [-12.748, 0.0, -8.754], [0.0, 13.723, 8.754]], "lowest_form": ["Cu 0.00 0.00 0.00", "F -0.25 -1.75 -0.55", "F 0.25 1.75 0.55", "F 0.96 0.44 -1.60", "F -0.95 -0.44 1.60", "F -2.04 0.41 -0.58", "F 2.04 -0.41 0.58", "F -1.03 -0.43 -2.78", "F 1.03 0.43 2.78", "Y -0.99 1.81 -2.25", "Y 1.00 -1.81 2.25", "Y -2.46 -1.85 0.33", "Y 2.46 1.85 -0.33", "Y 0.83 -1.81 -2.65", "Y -0.83 1.81 2.66", "F 0.94 2.95 -1.66", "F -0.94 -2.95 1.66", "F -2.08 2.96 -0.59", "F 2.08 -2.96 0.59", "F 2.95 -1.70 -1.80", "F -2.95 1.70 1.80", "F -3.33 -1.72 -1.76", "F 3.33 1.72 1.76", "F -1.09 -3.02 -2.75", "F 1.09 3.02 2.75", "F -4.20 -0.44 0.54", "F 4.20 0.44 -0.54", "F 1.04 -3.85 -1.67", "F -1.04 3.85 1.67", "Y -4.01 1.72 -0.24", "Y 4.01 -1.72 0.25", "F -3.15 1.70 -2.58", "F 2.13 -0.41 -3.85", "F 3.15 -1.70 2.59", "F -2.13 0.41 3.85", "F 0.18 1.72 -4.08", "F -0.18 -1.72 4.08", "F -2.14 -3.88 -0.50", "F 2.14 3.88 0.51"], "highest_saddle": ["Cu 0.00 0.00 0.00", "F 1.79 0.00 0.19", "F -1.62 0.00 -0.87", "F -0.68 1.27 1.40", "F -0.68 -1.27 1.40", "F 0.35 1.84 -0.93", "F 0.35 -1.85 -0.93", "Y 0.79 0.00 -2.41", "Y -2.74 0.00 1.15", "Y 0.52 0.00 3.05", "F -2.80 2.11 0.25", "F -2.80 -2.11 0.25", "F -0.80 1.26 -3.20", "F -0.80 -1.26 -3.20", "F 2.55 -1.29 -2.11", "F 2.56 1.29 -2.11", "F 2.36 1.24 2.42", "F 2.36 -1.24 2.42", "Y -0.96 3.46 0.48", "Y -0.96 -3.46 0.48", "F 1.24 -3.36 1.08", "F 1.24 3.36 1.08", "F -1.72 0.00 3.34", "Y 3.82 0.00 1.10", "F 3.55 2.12 0.22", "F 3.55 -2.12 0.22", "F 0.35 -2.18 3.51", "F 0.35 2.18 3.51", "Y 2.27 3.41 -1.18", "Y 2.27 -3.41 -1.18", "F -1.88 3.38 -1.83", "F -1.88 -3.38 -1.83", "Y -2.70 0.00 -3.54"]}, "warnings_in_any_run_including_those_set_aside": {"cutoff_below_recommended": "The cutoff of 420 eV is below the recommended 500 eV.", "changed_orbitals": "An atom's p, d or f electrons moved to other orbitals or atoms between two SCF runs.", "lost_moment": "An atom or the cell lost its initial magnetic moment.", "changed_spin": "The magnetic moment of an atom or the cell changed by 0.3 Bohr magnetons between two SCF runs.", "neb_electronic_states": "The barrier may be based on energies from two different electronic states.", "barrier_in_doubt": "The path is highest at an end point, so it has no barrier, to the accuracy of force_tolerance.", "neb_end_point": "The last end point is at least 1.790 eV higher than another geometry on the same side of the energy maximum, so the barrier from this end point is underestimated."}, "run_times": ["a first look at one charge, with several r²SCAN relaxations side by side, in our DFT code (65 atoms): 304 s on 16 vCPUs (AMD EPYC).", "a stretch of the search, which is many r²SCAN relaxations and elastic bands, in our DFT code, 2 runs (65 to 257 atoms): 4,439 to 4,630 s each on 16 vCPUs (AMD EPYC).", "r²SCAN single point, in our DFT code, 2 runs (65 atoms): 13 to 15 s each on 16 vCPUs (AMD EPYC).", "r²SCAN single point, at the higher cutoff and on the finer mesh, in our DFT code, 3 runs (257 atoms): 197 to 214 s each on 16 vCPUs (AMD EPYC).", "relaxations in r²SCAN and then in HSE06, in our DFT code (65 atoms): 124 s on 16 vCPUs (AMD EPYC).", "elastic bands in r²SCAN and then in HSE06, with their ends' relaxations, in our DFT code, 2 runs (65 atoms): 724 to 1,303 s each on 16 vCPUs (AMD EPYC).", "HSE06 single point, in our DFT code (65 atoms): 86 s on 16 vCPUs (AMD EPYC)."]}